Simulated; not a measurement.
{"film": "amorphous SiO₂ with one OH group to six Si", "guest": "Hf", "charge": "0", "method": "Plane-wave PAW DFT in our DFT code, at Γ, in fixed periodic cells with one added atom of the guest. Many starts were proposed by a learned potential, and r²SCAN found every structure here, with a cutoff of 330 eV, coarse grids and a held total spin. Energies are single points at those structures, with a free spin and the program's search for lower electronic states, in r²SCAN, r²SCAN+rVV10 and PBEsol at 570 eV, and in HSE06 and DD-PBE0 at 510 eV. (The cutoffs are smooth, and the program's warnings quote their upper ends, 10% higher.) Another method may prefer another site, spin or path than r²SCAN's. DD-PBE0 is PBE0 with 1/ε∞ of exact exchange, here 0.47. A full shell with a wide gap was tested for a magnetic state only in r²SCAN. There is no spin–orbit coupling, and no thermal or zero-point term. A cell's highest filled and lowest empty Kohn–Sham levels are given where they lie at the guest, shifted for its images, which can put them outside the gap.", "cells": "The film is modelled by 5 periodic cells, with no surface, which were chosen from 12 for a low energy and a wide gap. Each was built from chosen groups, with no dangling bond, by Wooten, Winer and Weaire's bond switching on our own rough springs, at a chosen 2.15 g/cm³, so its chemistry is assumed, and a deposited film has more defects. The learned potential PET-MAD-S 1.6 then relaxed each, with or without a brief anneal, and kept whichever of 60 or more local disturbances lowered it, and r²SCAN+rVV10 relaxed it to zero stress. This record uses 3 of them.", "check_against_measurements": "This film and charge haven't been checked. In the method's main check, which it missed, singly charged ions' barriers in SiO₂ and As₂Se₃ were about a quarter too low. Six looser comparisons were from 56% too low to 31% too high, and four disputed or doubtful measurements were missed by factors of 2 to 9.", "known_errors": "Cells' barriers scatter by a median 21% of their mean. A missed chain leaves a barrier too high, and a missed site too low. Searched twice as hard from another seed, 11 barriers under 2.8 eV moved by a mean of 7% (37% at worst). Higher ones are usually too high: 11 moved by a mean of 12% (39% at worst), mostly downwards. The RPA, at r²SCAN's structures, differed from 113 full shells' barriers by a mean of 4%, and VASP's r²SCAN from 14 barriers by 1%. In cells four times as large, 9 barriers at charge +1 moved by a mean of 1.4%, and 3 other saddles weren't found again. Real films have rarer and deeper traps, and other defects, than a few small cells do.", "film_alone": {"atoms_in_a_cell": {"Si": 36, "O": 75, "H": 6}, "density_g_per_cm3": 2.2, "r²SCAN_permittivity_at_Γ_as_a_median_of_three_cells": {"static": 3.94, "optical": 2.13}, "gap_at_Γ_eV": {"r²SCAN": 6.36, "r²SCAN+rVV10": 6.23, "PBEsol": 5.64, "HSE06": 7.5, "DD-PBE0": 10.59}}, "definitions": "A cell's barrier is the highest top on the lowest chain of hops found that takes the guest from its lowest site to a site at least 10 Å away, and counts from the lowest site. The search, in r²SCAN, pulled the guest from the low sites in many directions, ran elastic bands between some of them, converged the saddles that mattered, and relaxed to both sides of each. The other methods were run only at the first site and r²SCAN's one or two highest tops, so they can miss their own highest. It's that atom's own barrier, with no field and no other defect. The charge is the whole cell's, and the barrier has no correction for its images. The film's strain energy is that of its atoms as they stand, with the guest taken away, over the untouched film. Its lasting change compares the last site with the first, each emptied and relaxed. Two of the film's atoms count as bonded up to 0.33 Å over their covalent radii's sum, unless both are Si, Ge, B or P and they share two or more N, O or C neighbours. A bond is listed as broken or made only if their distance also changes by over 0.5 Å, and a metal's contacts with metals, Si or Ge aren't listed.", "this_charge's_mean_energy_over_the_stablest_at_mid-gap_eV": {"r²SCAN": 0.0, "HSE06": 0.0}, "mean_barrier_eV": {"r²SCAN": 8.46, "r²SCAN+rVV10": 8.4, "PBEsol": 7.63, "HSE06": 8.56, "DD-PBE0": 9.14}, "methods_spread_percent_of_r²SCAN's": 18, "methods_agree_on_the_cells'_order": true, "rates": {"about": "log₁₀ of the rate a second of such a move, from each method's mean barrier, with an assumed prefactor of 10¹³ a second, no field, and the film and the charge unchanged. An error of 0.2 eV is 1.5 powers of ten at 400 °C.", "100 °C": {"r²SCAN": -101.3, "r²SCAN+rVV10": -100.5, "PBEsol": -90.1, "HSE06": -102.6, "DD-PBE0": -110.4, "r²SCAN's_slowest_and_fastest_cells": [-127.3, -81.3]}, "400 °C": {"r²SCAN": -50.3, "r²SCAN+rVV10": -49.9, "PBEsol": -44.1, "HSE06": -51.1, "DD-PBE0": -55.4, "r²SCAN's_slowest_and_fastest_cells": [-64.8, -39.3]}}, "by_cell": {"cell 1": {"search": "396 pulls (130 of them drawing together atoms of the film that had lost a bond) and 5 bands met 228 sites and 2 converged saddles, in 21,388 force calls, of which the last 7,777 gained little or nothing.", "barrier_eV": {"r²SCAN+rVV10": 10.35, "PBEsol": 9.41, "HSE06": 10.31, "DD-PBE0": 11.1}, "r²SCAN": {"lowest_site": {"film's_bonds_changed": {"broken": {"Si–O": 3, "O–H": 3}, "made": {"Si–O": 2, "Si–H": 1, "H–H": 1}}, "neighbours_Å": "O 1.92, O 1.95, O 1.97, O 2.06, O 2.36, O 2.41", "guest's_Bader_charge_e": 2.75, "cell's_moment_μB": 0, "highest_filled_level": {"over_the_film's_valence_edge_eV": 0.39, "share_on_the_guest": 0.01}, "film's_strain_energy_eV": 14.97, "atoms_within_3.6_Å_of_the_guest_xyz": "O -0.54 -0.34 1.80; O -1.37 1.26 -0.58; O 1.19 1.48 0.53; O -0.90 -1.45 -1.14; O 1.81 -0.34 -1.47; O 1.39 -1.96 0.26; Si 1.98 -1.97 -1.28; Si -1.51 1.93 -2.03; Si -1.74 -0.69 2.78; O -0.80 0.96 -3.13; Si 1.66 2.95 0.88; Si -2.10 -2.34 -1.70"}, "highest_top": {"distance_from_the_lowest_site_Å": 7.6, "film's_bonds_changed_since_then": {"broken": {"Si–O": 3, "Si–H": 1, "H–H": 1}, "made": {"Si–O": 5, "Si–H": 1, "O–H": 1}}, "neighbours_Å": "H 1.73, O 1.89, O 2.05, O 2.65", "guest's_Bader_charge_e": 2.48, "cell's_moment_μB": 0, "lowest_empty_level": {"over_the_film's_valence_edge_eV": 3.3, "share_on_the_guest": 0.7}, "film's_strain_energy_eV": 18.01, "atoms_within_3.6_Å_of_the_guest_xyz": "H 0.48 0.29 -1.63; O 1.21 -1.34 0.57; O 1.47 1.37 0.42; O -0.65 2.56 0.26; Si 0.92 2.97 -0.06; O -0.63 -1.89 -2.50; O -1.29 0.50 2.98; Si 3.05 0.88 0.90; Si 2.85 -1.88 0.48; O 3.50 -0.43 0.09; O -3.29 -0.14 1.45"}, "hops": [{"top_eV": 7.09, "top_is": "the highest point of a pull or a band, as no saddle converged", "neighbours_at_the_top_Å": "O 1.90, O 1.97, O 2.00, O 2.15, O 2.23, O 2.31, O 2.85", "next_site_eV": 3.01, "neighbours_there_Å": "O 1.92, O 1.96, O 2.03, O 2.29, O 2.30, O 2.36, O 2.75", "guest_moves_Å": 0.5, "film's_largest_move_Å": 2.1, "lesser_sites_passed": 1}, {"top_eV": 8.35, "top_is": "the highest point of a pull or a band, as no saddle converged", "neighbours_at_the_top_Å": "O 1.91, O 1.94, O 2.12, O 2.27, O 2.27, O 2.61, O 2.98", "next_site_eV": 2.75, "neighbours_there_Å": "O 1.92, O 1.97, O 2.00, O 2.25, O 2.29, O 2.47, O 2.84, O 2.91", "guest_moves_Å": 0.3, "film's_largest_move_Å": 1.2}, {"top_eV": 8.63, "top_is": "the highest point of a pull or a band, as no saddle converged", "neighbours_at_the_top_Å": "O 1.91, O 2.10, O 2.12, O 2.20, O 2.26, O 2.31, O 2.61", "next_site_eV": 0.96, "neighbours_there_Å": "H 1.95, O 1.98, O 1.99, O 2.01, O 2.21, O 2.24, H 2.34", "guest_moves_Å": 3.0, "film's_largest_move_Å": 3.8, "lesser_sites_passed": 4}, {"top_eV": 9.09, "top_is": "the highest point of a pull or a band, as no saddle converged", "neighbours_at_the_top_Å": "H 1.82, O 1.94, O 1.98, O 2.02, H 2.24, O 2.69", "next_site_eV": 3.99, "neighbours_there_Å": "H 1.81, O 1.93, O 1.93, O 2.29, O 2.34", "guest_moves_Å": 3.7, "film's_largest_move_Å": 4.7, "lesser_sites_passed": 6}, {"top_is": "the highest point of a pull or a band, as no saddle converged", "neighbours_at_the_top_Å": "H 1.73, O 1.89, O 2.05, O 2.65", "next_site_eV": 6.27, "neighbours_there_Å": "H 1.80, O 1.93, O 1.95, O 2.39, O 2.51", "guest_moves_Å": 2.7, "film's_largest_move_Å": 2.6, "lesser_sites_passed": 2}, {"top_eV": 9.86, "top_is": "the highest point of a pull or a band, as no saddle converged", "neighbours_at_the_top_Å": "O 1.94, O 1.95, O 2.10, O 2.17, O 2.33, H 2.37, O 2.97", "next_site_eV": 6.65, "neighbours_there_Å": "H 1.82, O 1.90, O 2.00, O 2.02, O 2.44, O 2.51", "guest_moves_Å": 3.9, "film's_largest_move_Å": 6.5, "lesser_sites_passed": 5}], "film's_bonds_changed_at_the_end": {"broken": {"Si–O": 6, "Si–H": 1, "H–H": 1}, "made": {"Si–O": 7, "Si–H": 1, "O–H": 1}}, "lasting_change_in_the_film_eV": -2.41}}, "cell 2": {"search": "214 pulls (68 of them drawing together atoms of the film that had lost a bond) and 4 bands met 187 sites and 8 converged saddles, in 11,778 force calls, of which the last 7,817 gained little or nothing.", "barrier_eV": {"r²SCAN": 6.98, "r²SCAN+rVV10": 6.95, "PBEsol": 6.25, "HSE06": 7.01, "DD-PBE0": 7.49}, "r²SCAN": {"lowest_site": {"film's_bonds_changed": {"broken": {"Si–O": 1, "O–H": 2}, "made": {"Si–H": 1}}, "neighbours_Å": "H 1.83, O 1.93, O 1.93, O 1.96", "guest's_Bader_charge_e": 2.55, "cell's_moment_μB": 0, "highest_filled_level": {"over_the_film's_valence_edge_eV": 1.12, "share_on_the_guest": 0.12}, "film's_strain_energy_eV": 13.04, "atoms_within_3.6_Å_of_the_guest_xyz": "H 0.02 1.01 1.53; O 0.95 -1.65 0.32; O 1.02 0.84 -1.41; O -1.75 -0.51 -0.71; H -0.74 -1.66 2.06; Si -2.21 -0.28 -2.24; Si 1.07 -3.01 -0.54; O -1.83 2.70 -0.40; Si 2.07 0.66 -2.61; O -1.81 1.23 -2.62; O 0.02 -2.93 -1.75"}, "highest_top": {"distance_from_the_lowest_site_Å": 7.3, "film's_bonds_changed_since_then": {"broken": {"Si–O": 2, "Si–H": 1}, "made": {"Si–O": 3, "Si–H": 1}}, "neighbours_Å": "H 1.80, O 1.87, H 2.10, O 2.18, O 2.45, O 2.47", "guest's_Bader_charge_e": 2.56, "cell's_moment_μB": 0, "lowest_empty_level": {"over_the_film's_valence_edge_eV": 4.49, "share_on_the_guest": 0.6}, "film's_strain_energy_eV": 17.29, "atoms_within_3.6_Å_of_the_guest_xyz": "H 1.01 0.39 1.44; O -1.72 0.47 0.57; H -1.02 1.04 -1.51; O 1.10 -0.77 -1.72; O -1.05 -1.83 -1.24; O 0.01 -2.29 0.93; Si -0.13 -1.53 -2.58; Si -1.14 -3.02 -0.08; O 0.99 2.85 -1.35; Si -2.47 1.66 1.44; Si -1.25 1.13 -2.99; O -1.42 2.87 1.38; O 3.18 0.77 -1.31; Si 2.69 -0.43 -2.27; O -0.78 -0.37 -3.48"}, "hops": [{"top_eV": 4.32, "top_is": "the highest point of a pull or a band, as no saddle converged", "neighbours_at_the_top_Å": "H 1.79, O 1.91, O 2.02, H 2.07, O 2.13, O 2.71", "next_site_eV": 1.06, "neighbours_there_Å": "H 1.82, O 1.93, O 1.94, H 2.03, O 2.09", "guest_moves_Å": 0.2, "film's_largest_move_Å": 1.7, "lesser_sites_passed": 1}, {"top_eV": 5.26, "neighbours_at_the_top_Å": "H 1.75, H 1.85, O 1.89, O 2.20, O 2.41", "next_site_eV": 0.96, "neighbours_there_Å": "H 1.86, H 1.87, O 1.93, O 1.99, O 2.33", "guest_moves_Å": 3.4, "film's_largest_move_Å": 5.7, "lesser_sites_passed": 5}, {"top_eV": 3.99, "neighbours_at_the_top_Å": "H 1.83, H 1.84, O 1.94, O 2.26, O 2.29, O 2.70", "next_site_eV": 2.88, "neighbours_there_Å": "H 1.82, H 1.82, O 1.89, O 2.26, O 2.38, O 2.52, O 2.92", "guest_moves_Å": 0.6, "film's_largest_move_Å": 2.2}, {"top_eV": 4.67, "top_is": "the highest point of a pull or a band, as no saddle converged", "neighbours_at_the_top_Å": "H 1.80, H 1.82, O 1.96, O 2.34, O 2.40, O 2.88, O 2.97", "next_site_eV": 3.12, "neighbours_there_Å": "H 1.82, H 1.82, O 1.98, O 2.26, O 2.32, O 2.48, O 2.75", "guest_moves_Å": 0.4, "film's_largest_move_Å": 2.2, "lesser_sites_passed": 1}, {"top_eV": 5.08, "neighbours_at_the_top_Å": "H 1.82, O 1.94, H 1.99, O 2.25, O 2.30, O 2.34, O 2.50", "next_site_eV": 3.91, "neighbours_there_Å": "H 1.82, O 1.93, O 1.94, O 2.24, O 2.38, O 2.77", "guest_moves_Å": 3.3, "film's_largest_move_Å": 5.9, "lesser_sites_passed": 1}, {"top_eV": 6.98, "neighbours_at_the_top_Å": "H 1.80, O 1.87, H 2.10, O 2.18, O 2.45, O 2.47", "next_site_eV": 4.11, "neighbours_there_Å": "H 1.80, O 1.91, O 1.94, O 2.31, O 2.32, O 2.33", "guest_moves_Å": 4.5, "film's_largest_move_Å": 4.0, "lesser_sites_passed": 6}], "film's_bonds_changed_at_the_end": {"broken": {"Si–O": 3, "Si–H": 1, "O–H": 1}, "made": {"Si–O": 3, "Si–H": 1, "O–H": 1}}, "lasting_change_in_the_film_eV": 1.7}}, "cell 3": {"search": "174 pulls (51 of them drawing together atoms of the film that had lost a bond) and 4 bands met 129 sites and 9 converged saddles, in 11,484 force calls, of which the last 8,037 gained little or nothing.", "barrier_eV": {"r²SCAN": 8.01, "r²SCAN+rVV10": 7.91, "PBEsol": 7.22, "HSE06": 8.34, "DD-PBE0": 8.84}, "r²SCAN": {"lowest_site": {"film's_bonds_changed": {"broken": {"Si–O": 1, "O–H": 2}, "made": {"Si–H": 1}}, "neighbours_Å": "H 1.84, O 1.95, O 1.99, O 2.01, O 2.35, O 2.56", "guest's_Bader_charge_e": 2.64, "cell's_moment_μB": 0, "highest_filled_level": {"over_the_film's_valence_edge_eV": 0.99, "share_on_the_guest": 0.1}, "lowest_empty_level": {"over_the_film's_valence_edge_eV": 6.29, "share_on_the_guest": 0.36}, "film's_strain_energy_eV": 13.52, "atoms_within_3.6_Å_of_the_guest_xyz": "H -0.40 0.10 -1.79; O 1.76 -0.79 0.25; O 0.68 1.87 -0.13; O -1.37 -1.47 0.08; O -0.54 0.62 2.20; O -2.21 1.23 0.44; H -1.97 0.37 -2.07; Si -2.02 1.39 2.04; Si 2.07 2.46 -0.65; Si -1.80 -2.93 0.53; Si 0.66 0.93 3.35; Si 3.24 -1.29 0.62; O 2.84 1.42 -1.66"}, "highest_top": {"distance_from_the_lowest_site_Å": 5.2, "film's_bonds_changed_since_then": {"broken": {"Si–H": 1}, "made": {"Si–H": 1, "Si–O": 1}}, "neighbours_Å": "H 1.78, H 1.89, O 2.17, O 2.20, O 2.25, O 2.29, O 2.37, O 2.42, O 2.44", "guest's_Bader_charge_e": 2.41, "cell's_moment_μB": 0, "lowest_empty_level": {"over_the_film's_valence_edge_eV": 5.64, "share_on_the_guest": 0.49}, "film's_strain_energy_eV": 16.36, "atoms_within_3.6_Å_of_the_guest_xyz": "H -0.43 0.58 -1.62; H 1.26 1.00 -0.99; O -1.74 1.12 0.67; O 2.06 0.07 0.77; O 0.50 1.92 1.07; O 0.69 -1.73 -1.33; O -0.43 -2.15 0.90; O -0.54 -0.15 2.35; O -1.76 -1.42 -0.94; Si -0.85 1.48 1.94; Si 1.91 1.86 0.20; Si -0.59 -2.56 -0.67; Si -1.09 -1.69 2.36; Si 2.57 -0.23 2.31; Si -2.63 -0.86 -2.22; Si 2.04 -1.77 -2.34"}, "hops": [{"top_eV": 1.93, "neighbours_at_the_top_Å": "H 1.82, O 1.91, O 1.96, H 2.18, O 2.23, O 2.33", "next_site_eV": 1.21, "neighbours_there_Å": "H 1.82, O 1.93, O 1.95, H 1.97, O 2.35, O 2.38", "guest_moves_Å": 0.1, "film's_largest_move_Å": 3.4, "lesser_sites_passed": 4}, {"top_eV": 2.05, "neighbours_at_the_top_Å": "H 1.80, H 1.84, O 1.93, O 1.98, O 2.43, O 2.54", "next_site_eV": 1.39, "neighbours_there_Å": "H 1.85, H 1.85, O 1.97, O 1.98, O 2.37, O 2.39, O 2.74", "guest_moves_Å": 0.1, "film's_largest_move_Å": 2.7}, {"top_eV": 2.37, "top_is": "the highest point of a pull or a band, as no saddle converged", "neighbours_at_the_top_Å": "H 1.84, H 1.91, O 1.96, O 2.03, O 2.34, O 2.55, O 2.65", "next_site_eV": 1.75, "neighbours_there_Å": "H 1.83, H 1.84, O 1.92, O 1.99, O 2.40, O 2.58", "guest_moves_Å": 1.6, "film's_largest_move_Å": 2.7}, {"top_eV": 8.01, "top_is": "the highest point of a pull or a band, as no saddle converged", "neighbours_at_the_top_Å": "H 1.78, H 1.89, O 2.17, O 2.20, O 2.25, O 2.29, O 2.37, O 2.42, O 2.44", "next_site_eV": 6.95, "neighbours_there_Å": "H 1.81, O 2.02, O 2.05, H 2.13, O 2.31, O 2.36, O 2.41, O 2.44", "guest_moves_Å": 4.1, "film's_largest_move_Å": 5.1, "lesser_sites_passed": 1}, {"top_eV": 7.72, "top_is": "the highest point of a pull or a band, as no saddle converged", "neighbours_at_the_top_Å": "H 1.77, O 1.93, H 1.94, O 2.09, O 2.25, O 2.36, O 2.45, O 2.91", "next_site_eV": 6.25, "neighbours_there_Å": "H 1.83, H 2.00, O 2.02, O 2.08, O 2.25, O 2.32, O 2.35, O 2.39", "guest_moves_Å": 2.9, "film's_largest_move_Å": 3.3, "lesser_sites_passed": 2}, {"top_eV": 8.0, "neighbours_at_the_top_Å": "H 1.83, O 1.91, O 2.21, O 2.22, O 2.38, O 2.45, O 2.66", "next_site_eV": 5.64, "neighbours_there_Å": "H 1.85, O 1.89, O 2.11, O 2.16, O 2.32, O 2.43, O 2.54", "guest_moves_Å": 2.6, "film's_largest_move_Å": 2.2, "lesser_sites_passed": 1}], "film's_bonds_changed_at_the_end": {"broken": {"Si–O": 2, "Si–H": 1, "O–H": 1}, "made": {"Si–H": 1, "Si–O": 3, "O–H": 1}}, "lasting_change_in_the_film_eV": -1.0}}}, "doubts": ["Some of these results are doubtful; see the notes after them."], "notes_on_the_results": {"doubts": ["The highest top in cell 1 is the highest point of a pull or a band, as no saddle converged, so it's rough.", "In cell 2 the guest leaves the film damaged, so a lower way probably exists, which may be a collective one.", "The highest top in cell 3 is the highest point of a pull or a band, as no saddle converged, so it's rough."]}, "run_times": ["further relaxations at one charge, in r²SCAN at the searches' cutoff, in our DFT code, 3 runs (118 atoms): 81 to 123 s each on one H100.", "a stretch of the search for hops, in r²SCAN at the searches' cutoff, in our DFT code, 6 runs (118 atoms): 335 to 1,955 s each on one H100.", "searches for saddles and their ends with a learned potential, and not DFT, 6 runs (118 atoms): 917 to 1,054 s each on one shared H100.", "single points in r²SCAN, with the search for lower states, in our DFT code, 12 runs (117 to 118 atoms): 136 to 1,587 s each on 8 vCPUs (AMD EPYC 9755).", "single points in r²SCAN, then r²SCAN+rVV10, then PBEsol, with the search for lower states, in our DFT code, 7 runs (118 atoms): 188 to 391 s each on 8 vCPUs (AMD EPYC 9755).", "single points in HSE06, then DD-PBE0, with the search for lower states, in our DFT code, 7 runs (118 atoms): 28 to 42 s each on one H100.", "relaxations of the film with the guest taken out, in r²SCAN at the searches' cutoff, in our DFT code, 3 runs (117 atoms): 935 to 1,574 s each on 4 vCPUs (AMD EPYC 9755)."]}